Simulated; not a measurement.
{"material": "amorphous SiO₂/largely crystalline HfO₂ with an oxide layer of 50% La and 50% Sm", "family": "dipole layers between amorphous silica and largely crystalline hafnia", "design": {"dopant": "La", "codopant": "Sm", "share": 50}, "added_cations_1e14_per_cm2": {"La": 3.63, "Sm": 3.63}, "method": "Learned potentials made this structure. NEP89 quenched the two films, and PET-MAD relaxed them, and then, with every mass set to 25 u, melted the middle of the stack at 5000 K, held it at 3200 K for 4.5 ps, cooled it to 1400 K in 9 ps and then to 100 K, and relaxed it. r²SCAN in our DFT code at 500 eV (PAW, Γ point, dipole correction) then relaxed it for up to 12 steps, towards 0.12 eV/Å. Atoms tagged 0 stayed where the potentials put them, and those tagged 2 moved as one body. The undoped stacks' and crystalline oxides' values were calculated beforehand in our DFT code, with the same PAW files. A threshold shift is the vacuum step of a blank, which is the same stack with a layer of HfO₂, less this stack's. The learned potential is poor for open 4f shells, so it melted Y in place of Sm, and only the DFT relaxation tells the two apart. There Sm is trivalent, with its 4f electrons held in the core, so their levels are left out of the gap.", "check_against_measurements": "This method missed its check: for six elements, differences between mean shifts were 0.32 V off, where 0.25 was allowed and predicting no change gives 0.44. That supports a large change's direction, and not its size. The other quantities are unchecked. No measured shift was compared for Sm.", "limits": "There is no silicon channel, gate metal or fixed charge, and the layer was put at the interface by hand. The potentials have no explicit long-range electrostatics. PET-MAD's energies favour large dipoles more than r²SCAN's do, so it probably exaggerates differences between layers. The slab's free faces can set its gap. The melt's height is fixed by an assumed volume for each oxide, which the added thickness mostly repeats.", "note": "This is one small glass. Its step scatters from glass to glass by 0.6 to 1.2 V, depending on the layer, so only the mean of many is a prediction. A state's shares are as our DFT code divides it among the atoms, and another division would give other shares.", "caution": "Some of these results are doubtful; see the notes after them.", "zero_of_the_shifts": "The blank only adds HfO₂ to HfO₂, which should shift nothing, yet its vacuum step lies 0.26 ± 0.05 V from that of the stack with no layer, for an unknown cause. So the zero of these shifts is unsure by about that much, and those from the blank were mostly more negative than the measured ones.", "threshold_shift_of_all_cells_V": {"mean": -0.546, "standard_error": 0.072, "cells": 128, "mean_from_the_stack_with_no_layer": -0.282}, "r2SCAN": {"vacuum_step_hafnia_less_silica_eV": -1.13, "slab_gap_eV": 3.648, "highest_filled_state_shares": {"Si": 0.01, "O": 0.95, "Hf": 0.01, "La": 0.01, "Sm": 0.02}, "lowest_empty_state_shares": {"Si": 0.0, "O": 0.4, "Hf": 0.6, "La": 0.0, "Sm": 0.0}, "threshold_shift_V": -1.271, "largest_force_left_eV_per_angstrom": 0.09, "dopants": {"La": {"effective_coordination_number": 4.37, "oxygen_bond_angstrom": 2.368, "share_of_its_oxygens_on_Si": 0.53, "share_of_its_oxygens_on_Hf": 0.47}, "Sm": {"effective_coordination_number": 5.84, "oxygen_bond_angstrom": 2.325, "share_of_its_oxygens_on_Si": 0.42, "share_of_its_oxygens_on_Hf": 0.53}}, "Si_O_Si_bridges": 41, "oxygens_on_one_Si": 14, "O_O_bonds": 0}, "structure_from_the_learned_potentials": {"cell_angstrom": [10.5, 10.5, 29.0], "elements": "Si O O O O O Si Si Si O O Si O O O O Si O Si O O Si Si O O O Si O O Si O O Si Si O Si O Si O O Si Si Si O O O O O Si O O O O O O O O O Si O O O Si O Si O Si O O O Si O Hf Hf Hf O O O O O O O O O O O O Hf Hf Hf O O Hf Hf Hf O Hf Hf O Hf Hf O O O O O Hf O O O Hf Hf O Hf O O O Hf O Hf O O O O O O O O Hf O O O O O O Hf Hf Hf O Hf O O O O La O O Sm O O Sm La La La Sm O O O O O O O O Sm", "tags": "11100010111010010101100000010100011110001100100101010010101101101001010122221122211221111112112221212121112211112111221221111222221221212221112211111111111111111111", "positions_angstrom": [[8.315, 4.244, 10.977], [8.928, 5.089, 9.705], [4.417, 9.931, 9.856], [1.648, 9.165, 5.458], [3.771, 7.743, 5.08], [7.476, 1.032, 5.721], [4.364, 4.168, 15.28], [8.667, 5.42, 8.134], [2.217, 5.186, 13.349], [0.886, 9.175, 13.41], [6.738, 3.809, 10.578], [5.131, 8.196, 5.867], [9.581, 9.064, 11.434], [7.151, 5.95, 8.014], [3.136, 3.356, 7.024], [7.543, 10.461, 12.602], [9.757, 3.975, 6.112], [1.011, 4.345, 13.97], [4.71, 3.02, 6.996], [4.134, 3.217, 10.856], [2.121, 4.221, 9.238], [0.182, 9.459, 6.074], [2.316, 7.725, 5.777], [6.136, 0.165, 7.744], [9.752, 8.157, 5.737], [8.655, 4.036, 7.301], [6.038, 0.501, 6.184], [1.836, 9.493, 10.922], [9.465, 2.635, 5.307], [0.048, 1.903, 11.192], [4.958, 1.707, 6.058], [1.26, 6.576, 5.357], [10.224, 6.617, 5.922], [3.404, 8.936, 10.706], [3.745, 4.846, 13.893], [5.532, 2.817, 10.08], [8.274, 5.119, 12.313], [5.891, 5.716, 7.026], [1.317, 1.88, 8.325], [0.708, 3.971, 6.829], [5.943, 10.43, 9.414], [2.574, 3.743, 10.73], [0.189, 0.71, 8.484], [9.818, 6.382, 7.493], [7.951, 8.613, 17.877], [0.458, 9.828, 7.65], [9.933, 0.17, 5.358], [6.058, 1.315, 10.311], [9.016, 1.282, 6.075], [9.306, 2.923, 11.17], [6.062, 6.858, 5.852], [10.351, 0.744, 10.041], [9.345, 1.273, 7.695], [4.539, 5.926, 7.917], [3.485, 7.576, 9.756], [2.402, 7.455, 7.387], [7.392, 7.833, 12.156], [9.585, 5.311, 5.184], [0.51, 9.693, 11.934], [1.499, 2.607, 11.148], [4.741, 8.423, 7.438], [3.98, 8.485, 12.134], [9.01, 8.556, 16.6], [5.104, 2.772, 8.54], [7.891, 9.274, 11.586], [5.697, 9.625, 5.361], [1.774, 3.389, 7.894], [0.197, 0.819, 12.418], [5.662, 4.224, 6.426], [1.781, 6.712, 13.579], [3.788, 7.325, 8.194], [7.126, 9.51, 10.084], [4.43, 4.462, 23.48], [7.93, 9.715, 23.498], [6.18, 1.798, 22.383], [7.93, 0.683, 22.106], [1.859, 9.738, 15.911], [8.034, 3.147, 17.725], [6.182, 8.42, 23.867], [4.431, 3.209, 21.895], [7.934, 8.464, 21.913], [0.833, 2.586, 18.411], [10.212, 9.867, 19.586], [6.178, 5.61, 23.912], [6.177, 0.364, 23.919], [2.128, 0.025, 18.33], [6.122, 1.801, 20.272], [0.768, 4.088, 19.633], [1.67, 8.695, 17.642], [2.993, 5.898, 17.965], [6.368, 4.232, 19.699], [4.43, 0.682, 22.098], [7.703, 5.837, 19.461], [0.997, 0.928, 19.643], [4.43, 9.716, 23.495], [0.93, 0.683, 22.099], [0.93, 4.464, 23.485], [7.959, 2.725, 19.726], [4.433, 8.462, 21.911], [7.628, 4.34, 16.142], [7.929, 4.462, 23.483], [9.852, 2.132, 15.818], [2.68, 0.366, 23.916], [6.278, 7.016, 20.333], [9.257, 10.104, 16.086], [2.71, 1.9, 20.337], [2.682, 7.052, 22.392], [9.677, 3.17, 23.858], [9.772, 1.972, 20.344], [7.947, 0.826, 18.709], [4.483, 3.18, 19.792], [8.417, 9.088, 19.83], [9.683, 8.422, 23.868], [5.906, 0.414, 18.535], [9.242, 4.482, 19.77], [10.413, 7.976, 17.122], [7.931, 5.938, 22.1], [9.68, 1.801, 22.387], [1.01, 5.243, 18.046], [9.682, 7.053, 22.393], [2.682, 5.611, 23.913], [2.775, 7.38, 16.573], [7.486, 5.879, 17.525], [9.127, 7.227, 20.116], [7.341, 2.511, 15.255], [2.682, 3.171, 23.851], [0.926, 3.21, 21.901], [9.681, 0.366, 23.92], [2.68, 1.799, 22.381], [7.93, 3.21, 21.898], [2.685, 7.638, 19.317], [9.68, 5.611, 23.913], [0.932, 5.935, 22.099], [4.568, 1.945, 18.21], [0.931, 8.461, 21.911], [4.716, 8.144, 19.612], [0.93, 9.717, 23.494], [6.181, 7.053, 22.391], [6.179, 3.168, 23.852], [8.249, 1.339, 16.666], [2.981, 4.545, 19.608], [5.789, 4.984, 15.489], [4.432, 5.935, 22.094], [2.68, 8.423, 23.865], [5.984, 7.611, 16.416], [4.666, 9.353, 17.995], [1.892, 1.98, 15.463], [2.956, 8.473, 14.362], [4.873, 6.615, 18.264], [5.01, 7.475, 14.412], [0.779, 3.713, 16.118], [9.682, 6.442, 13.723], [5.541, 6.66, 12.523], [6.002, 0.937, 14.055], [3.435, 0.94, 16.395], [4.574, 2.594, 15.118], [9.3, 4.988, 15.398], [2.437, 4.997, 11.722], [4.251, 10.269, 14.726], [6.308, 9.537, 19.951], [6.427, 0.35, 16.546], [3.299, 4.506, 16.489], [8.323, 7.733, 15.382], [0.455, 0.544, 14.81]]}, "structure_after_r2SCAN": {"cell_angstrom": [10.5, 10.5, 29.0], "elements": "Si O O O O O Si Si Si O O Si O O O O Si O Si O O Si Si O O O Si O O Si O O Si Si O Si O Si O O Si Si Si O O O O O Si O O O O O O O O O Si O O O Si O Si O Si O O O Si O Hf Hf Hf O O O O O O O O O O O O Hf Hf Hf O O Hf Hf Hf O Hf Hf O Hf Hf O O O O O Hf O O O Hf Hf O Hf O O O Hf O Hf O O O O O O O O Hf O O O O O O Hf Hf Hf O Hf O O O O La O O Sm O O Sm La La La Sm O O O O O O O O Sm", "tags": "11100010111010010101100000010100011110001100100101010010101101101001010122221122211221111112112221212121112211112111221221111222221221212221112211111111111111111111", "positions_angstrom": [[8.316, 4.205, 10.972], [8.93, 5.054, 9.699], [4.514, 9.864, 9.866], [1.648, 9.165, 5.458], [3.771, 7.743, 5.08], [7.476, 1.032, 5.721], [4.637, 4.151, 15.119], [8.667, 5.42, 8.134], [2.367, 5.036, 13.278], [0.951, 9.008, 13.29], [6.746, 3.768, 10.563], [5.131, 8.196, 5.867], [9.721, 8.999, 11.258], [7.151, 5.95, 8.014], [3.136, 3.356, 7.024], [7.768, 10.444, 12.44], [9.757, 3.975, 6.112], [1.353, 3.938, 13.783], [4.71, 3.02, 6.996], [4.136, 3.145, 10.832], [2.134, 4.235, 9.216], [0.182, 9.459, 6.074], [2.316, 7.725, 5.777], [6.136, 0.165, 7.744], [9.752, 8.157, 5.737], [8.655, 4.036, 7.301], [6.038, 0.501, 6.184], [1.95, 9.507, 10.866], [9.465, 2.635, 5.307], [0.072, 1.883, 11.185], [4.958, 1.707, 6.058], [1.26, 6.576, 5.357], [10.224, 6.617, 5.922], [3.486, 8.878, 10.701], [3.954, 4.859, 13.766], [5.542, 2.773, 10.071], [8.218, 5.106, 12.283], [5.891, 5.716, 7.026], [1.317, 1.88, 8.325], [0.708, 3.971, 6.829], [6.006, 10.397, 9.397], [2.6, 3.729, 10.693], [0.189, 0.71, 8.484], [9.818, 6.382, 7.493], [8.264, 8.507, 17.721], [0.458, 9.828, 7.65], [9.933, 0.17, 5.358], [6.091, 1.279, 10.298], [9.016, 1.282, 6.075], [9.318, 2.902, 11.214], [6.062, 6.858, 5.852], [10.319, 0.757, 10.021], [9.345, 1.273, 7.695], [4.539, 5.926, 7.917], [3.484, 7.541, 9.741], [2.402, 7.455, 7.387], [7.566, 7.804, 12.023], [9.585, 5.311, 5.184], [0.609, 9.625, 11.85], [1.505, 2.608, 11.092], [4.741, 8.423, 7.438], [4.059, 8.348, 12.091], [9.27, 8.484, 16.405], [5.104, 2.772, 8.54], [8.047, 9.235, 11.442], [5.697, 9.625, 5.361], [1.774, 3.389, 7.894], [0.31, 0.743, 12.345], [5.662, 4.224, 6.426], [1.779, 6.478, 13.685], [3.788, 7.325, 8.194], [7.241, 9.491, 9.97], [4.822, 4.303, 23.31], [8.322, 9.556, 23.328], [6.572, 1.639, 22.213], [8.322, 0.524, 21.936], [2.035, 9.66, 15.919], [8.259, 3.049, 17.559], [6.574, 8.261, 23.697], [4.823, 3.05, 21.725], [8.326, 8.305, 21.743], [1.224, 2.501, 18.343], [10.704, 9.621, 19.152], [6.57, 5.45, 23.743], [6.569, 0.205, 23.749], [2.593, -0.138, 18.293], [6.514, 1.668, 20.12], [1.173, 4.005, 19.559], [1.806, 8.625, 17.647], [3.318, 5.844, 17.906], [6.75, 4.114, 19.581], [4.822, 0.523, 21.928], [8.085, 5.696, 19.279], [1.404, 0.818, 19.494], [4.822, 9.557, 23.325], [1.322, 0.524, 21.929], [1.322, 4.305, 23.316], [8.343, 2.58, 19.551], [4.824, 8.303, 21.742], [7.909, 4.246, 15.937], [8.321, 4.303, 23.314], [10.109, 2.114, 15.79], [3.072, 0.207, 23.746], [6.679, 6.875, 20.168], [9.493, 10.034, 15.919], [3.099, 1.757, 20.188], [3.074, 6.893, 22.222], [10.069, 3.011, 23.689], [10.098, 1.703, 20.184], [8.31, 0.685, 18.522], [4.901, 3.11, 19.646], [8.812, 8.968, 19.633], [10.075, 8.264, 23.699], [6.268, 0.284, 18.417], [9.613, 4.31, 19.62], [10.664, 7.826, 16.809], [8.323, 5.779, 21.93], [10.071, 1.642, 22.217], [1.336, 5.221, 18.032], [10.074, 6.894, 22.224], [3.074, 5.452, 23.743], [2.989, 7.334, 16.594], [7.81, 5.759, 17.354], [9.505, 7.107, 19.911], [7.626, 2.42, 15.046], [3.073, 3.012, 23.681], [1.318, 3.051, 21.731], [10.073, 0.206, 23.75], [3.072, 1.64, 22.212], [8.322, 3.051, 21.728], [3.064, 7.5, 19.329], [10.072, 5.452, 23.743], [1.324, 5.776, 21.929], [4.978, 1.867, 18.105], [1.322, 8.302, 21.742], [5.091, 8.01, 19.502], [1.322, 9.558, 23.324], [6.573, 6.894, 22.222], [6.571, 3.009, 23.682], [8.487, 1.256, 16.487], [3.345, 4.421, 19.507], [6.091, 4.928, 15.279], [4.824, 5.776, 21.925], [3.072, 8.264, 23.696], [6.259, 7.529, 16.306], [5.062, 9.212, 17.898], [2.196, 1.947, 15.502], [3.106, 8.32, 14.346], [5.21, 6.484, 18.156], [5.245, 7.39, 14.328], [1.058, 3.753, 16.04], [9.788, 6.549, 13.564], [5.757, 6.537, 12.444], [6.194, 0.893, 13.881], [3.771, 0.822, 16.36], [4.833, 2.584, 14.917], [9.538, 4.958, 15.155], [2.542, 5.022, 11.637], [4.439, 10.187, 14.546], [6.732, 9.408, 19.825], [6.658, 0.274, 16.39], [3.641, 4.506, 16.374], [8.495, 7.719, 15.194], [0.742, 0.554, 14.706]]}, "notes_on_the_results": {"known_limit": "Where our DFT code holds a lanthanide's 4f shell in the core, it uses pslibrary's PAW files with an added f projector. That projector was set by agreement with VASP, so a repeat in VASP isn't wholly independent. "}, "run_times": ["melt and quench of 2 cells with the learned potential PET-MAD, 64 runs (164 atoms): 2,513 to 6,662 s each on 4 vCPUs (AMD EPYC, Intel Xeon).", "r²SCAN relaxation in our DFT code, 128 runs (164 atoms): 166 to 1,082 s each on 16 vCPUs (AMD EPYC, Intel Xeon).", "HSE06 single point in our DFT code, 4 runs (164 atoms): 564 to 1,004 s each on 16 vCPUs (AMD EPYC, Intel Xeon)."]}